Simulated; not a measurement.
{"formula": "Sr2CoPtO6", "space_group": "P-1", "property": "magnetic ground state among collinear orders", "method": {"name": "r²SCAN+U (U = 2.3 eV on Co)", "program": "dft", "known_error": "On oxides and halides with a U in our tests, it told rightly whether a magnet has a net moment or is an antiferromagnet in 158 of 184, missed measured ordered moments by 0.3 μB on average, and gave an order to 10 of 11 that really have none. Its competing phases and elements may have used one too. Put on one zero, their energies agreed within 0.13 meV per atom in nine of ten, but about one magnetic run in fifty ended in another state."}, "notes": ["The moments are spins alone, and a site's is that within a sphere whose radius is about 0.4 of its atom's shortest bond.", "A label such as O1 counts that element's sites, in the structure's order.", "The values with spin–orbit coupling rest on a further run, with no atom moved and the spins started along c. All the others leave it out.", "The magnetic orders were compared without spin–orbit coupling, which is strong on Pt, and can change which is lowest."], "caution": "Some of these results are doubtful; see the notes after them.", "values": {"magnetic_order": "ferromagnetic", "kind_of_order_is_decided_in_this_method": false, "net_moment_μB_per_formula_unit": 5.0, "magnetisation_T": 0.48, "site_moments_μB": {"Co": 2.91, "Pt": 0.43, "O1": 0.2, "O2": 0.24, "O3": 0.19}, "spin_polarisation_at_fermi_level_percent": -99, "whole_band_gap_of_the_insulating_spin_eV": 2.15, "with_spin_orbit": {"sizes_of_spin_moments_μB": {"Co": 2.92, "Pt": 0.34, "O": 0.18}, "net_spin_moment_μB_per_formula_unit": 4.7}, "without_it_on_the_same_k_points": {"sizes_of_spin_moments_μB": {"Co": 2.91, "Pt": 0.43, "O": 0.21}, "net_spin_moment_μB_per_formula_unit": 5.0}, "list_of_orders": [{"order": "parallel spins", "energy_meV_per_magnetic_atom": 0}, {"order": "spins opposed in half of the Co–Pt pairs at 3.84 Å, half at 3.95 Å, half at 4.00 Å and none of the Co–Co pairs at 5.49 Å (0.2 μB on Pt)", "energy_meV_per_magnetic_atom": 5.5}, {"order": "spins opposed in half of the Co–Pt pairs at 3.84 Å, half at 3.95 Å, half at 4.00 Å and all of the Co–Co pairs at 5.49 Å (0.2 μB on Pt)", "energy_meV_per_magnetic_atom": 7.8}]}, "structure": {"cell": {"a": 5.492, "b": 5.508, "c": 5.524, "alpha": 118.78, "beta": 91.59, "gamma": 118.53}, "sites": [["Sr", "2i", 0.2531, 0.505, 0.7538], ["Co", "1a", 0, 0, 0], ["Pt", "1f", 0.5, 0, 0.5], ["O", "2i", 0.1953, 0.9456, 0.6894], ["O", "2i", 0.2781, 0.0023, 0.2145], ["O", "2i", 0.2811, 0.5083, 0.2243]], "relaxed_in": "r²SCAN+U (U = 2.3 eV on Co)", "starting_structure": "a calculated one from the Alexandria database"}, "ground_state": {"method": "r²SCAN+U", "program": "dft", "energy_above_hull_meV_per_atom": 28}, "notes_on_the_results": {"notes": ["By their coarse meshes of k-points, the list's energies can be several meV off.", "The polarisation is averaged over about 0.1 eV, and is negative since it favours the minority spin.", "The magnetic order is undecided, since the lowest states are too close to rank with confidence. One of them has opposed spins and no net moment, and the values are for another. The pairs that O bridges at over 140° are Co–O–Pt at 3.84 to 4.00 Å (161 to 167°).", "This is the lowest state found from 13 collinear starts. The list's distances and energies, per Co or Pt atom, are from rougher runs with fewer k-points, on the structure relaxed from parallel spins. With the two compared states relaxed and with the full k-points, the best other state lies 3.6 meV per Co or Pt atom higher. The list leaves out further states, from +26 up.", "The electrons with a U may settle in several states, and this is the lowest that a search found in this cell.", "It is a half-metal, with its gap in the majority spin.", "The crystal comes out as a metal with its U, which suits insulators: a U favours moments, and an order of charges or orbitals that would open a gap can be missed."]}}